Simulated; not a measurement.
{"formula": "CaY2AlN", "space_group": "P4/mmm", "property": "electric field gradients and quadrupole couplings", "method": {"name": "r²SCAN", "program": "dft", "known_error": "In our tests on 74 crystals, 83 quadrupole couplings of various elements lay typically 10% from the measured ones, and within 25% four times in five, though small ones can be far off."}, "notes": ["The gradients are for atoms at rest. Vzz is the tensor's principal value of largest size. A coupling is the size of eQVzz/h, for the isotope's tabulated quadrupole moment Q (Stone, IAEA, INDC(NDS)-0833, 2021)."], "caution": "Some of these results are doubtful; see the notes after them.", "values": {"sites": {"Ca": {"Vzz_1e21_V_per_m2": -6.21, "asymmetry": 0.0, "isotope": "43Ca", "quadrupole_coupling_size_MHz": 6.12, "highest_NQR_line_MHz": 1.31}, "Y": {"Vzz_1e21_V_per_m2": -16.3, "asymmetry": 0.1}, "Al": {"Vzz_1e21_V_per_m2": 0.51, "asymmetry": 0.0, "Vzz_axis": "along c", "isotope": "27Al", "quadrupole_coupling_size_MHz": 1.81, "highest_NQR_line_MHz": 0.542}, "N": {"Vzz_1e21_V_per_m2": 0.28, "asymmetry": 0.0, "isotope": "14N", "quadrupole_coupling_size_MHz": 0.136, "highest_NQR_line_MHz": 0.102}}}, "structure": {"cell": {"a": 4.799, "c": 4.794}, "sites": [["Ca", "1a", 0, 0, 0], ["Y", "2e", 0, 0.5, 0.5], ["Al", "1c", 0.5, 0.5, 0], ["N", "1b", 0, 0, 0.5]], "relaxed_in": "r²SCAN", "starting_structure": "a calculated one from the Alexandria database"}, "ground_state": {"method": "r²SCAN", "program": "dft", "energy_above_hull_meV_per_atom": 35, "magnetic_order": "none"}, "notes_on_the_results": {"notes": ["By Löwdin's projections, Al's p orbital along the axis of Vzz holds 0.90 electrons, and the two across it 0.95 each on average. These counts move charge from anions to cations, so they compare only between sites with like neighbours, and to about 0.03 electron. In our tests an imbalance of under 0.2 electron followed the gradient poorly.", "At Ca, Y and N, a coarser mesh of k-points may change the gradient by up to a quarter, or by 0.04 × 10²¹ V/m² where it is small.", "The remaining notes are on the crystal's structure and ground state.", "The ground state's bands, in r²SCAN, touch or overlap only slightly, and that functional can close a real gap."]}, "run_times": {"this_property": ["r²SCAN single point with electric field gradients, 2 runs (5 atoms): 8 s (1,694 k-points) and 20 s (3,456 k-points) on 4 vCPUs (AMD EPYC).", "r²SCAN single point (5 atoms, 864 k-points): 9 s on 4 vCPUs (AMD EPYC).", "Together these used 2.5 vCPU-minutes."]}}